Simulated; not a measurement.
{"material": "amorphous Hf₀.₉Nd₀.₁O₁.₉₅ on 4H-SiC", "family": "amorphous insulators on GaN and silicon carbide", "design": {"channel": "4H-SiC", "host": "Hf", "guest": "Nd", "share": 0.1, "nitrogen": 0}, "what": "one cell of amorphous Hf₀.₉Nd₀.₁O₁.₉₅", "formula": "Hf32Nd4O70", "method": "Quenched from the melt with the learned potential PET-MAD, which also gave the vibrations, and relaxed with its cell in r²SCAN (our DFT code). The gap with vibrations is from one snapshot, so its difference from the gap at rest is noisy. A gap is at Γ. It passes over one filled level for every 20 anions, and up to as many empty ones that are spread over fewer than ten atoms. The optical permittivity is from r²SCAN in VASP.", "check_against_measurements": {"summary": "Barriers for holes were compared with 18 photoemission values from three groups, mostly of simple oxides on GaN. A change of insulator within one group's values was 0.63 eV off, against 1.03 eV for predicting no change, but among the metal oxides alone it was hardly better than predicting no change. Barriers for electrons failed the same check (1.6 eV off, no better than no change), and oxynitrides, the interface's own dipole and the other properties are unchecked.", "properties": {"barrier for holes": {"bar": "missed, with an error in a change of 0.63 eV, where 0.5 was allowed and predicting no change gives 1.03", "least_change_taken_as_resolved": "0.65 eV"}}, "failed": {"barrier for electrons": "an error in a change of 1.63 eV, against a bar of 0.50 and 1.60 for predicting no change"}}, "known_limit": "Against 12 measured cases on GaN and SiC, ten of this method's conduction edges were within about 0.8 eV, as often high as low. MgO's was about 3 eV too low, and that of an oxide of Al and Ti 1.5 eV too high. So a change in the barrier for electrons between insulators was no better than predicting none. Where our DFT code holds a lanthanide's 4f shell in the core, it uses pslibrary's PAW files with an added f projector. That projector was set by agreement with VASP, so a repeat in VASP isn't wholly independent.", "caveats": ["The learned potential treated Nd as La. DFT has Nd with its 4f shell in the core, so the edges leave out any 4f levels.", "By our own rule, a cell is partly crystallised if its cations' strongest Bragg peak is over half a perfect crystal's. Glassy ones have 0.15 to 0.4 of it, and some lie between.", "The hybrid's gaps of these glasses can miss those of real films by about 2 eV either way. Silica's is 9.9 eV against a measured 8.9 (Afanas'ev and Stesmans, 2000), and MgO's barriers on GaN are 2.3 eV for holes and 0.1 for electrons, against a measured 1.2 and 2.8 (Supardan and colleagues, 2019)."], "quench_ps": 13.8, "partly_crystallised": false, "density_g_cm3": 8.887, "optical_permittivity_zz": 4.186, "gap_ev": {"r2scan": 4.474, "hse06": 5.556, "dielectric_dependent_pbe0": 6.207, "dielectric_dependent_pbe0_with_vibrations": 6.08}, "cations": {"Hf": {"anions_around": 6.469, "median_bond_angstrom": 2.104}, "Nd": {"anions_around": 7.5, "median_bond_angstrom": 2.449}}, "largest_force_left_ev_angstrom": 0.041, "structure_from_learned_potential": {"lattice_angstrom": [[11.166, 0.0, 0.0], [0.0, 11.166, 0.0], [0.0, 0.0, 11.166]], "sites_fractional": [["O", 0.7323, 0.4499, 0.0457], ["Nd", 0.6467, 0.7777, 0.1539], ["O", 0.9493, 0.8896, 0.3279], ["O", 0.1187, 0.2746, 0.0749], ["Hf", 0.8653, 0.5439, 0.1159], ["Hf", 0.818, 0.8447, 0.6232], ["Hf", 0.5236, 0.9017, 0.7671], ["Hf", 0.7619, 0.2159, 0.1795], ["Hf", 0.6465, 0.0906, 0.9599], ["Hf", 0.9913, 0.1569, 0.0375], ["O", 0.34, 0.1008, 0.1358], ["O", 0.1741, 0.7778, 0.7964], ["O", 0.7338, 0.1449, 0.3511], ["O", 0.4001, 0.9982, 0.6715], ["O", 0.2056, 0.2176, 0.2724], ["O", 0.0294, 0.1169, 0.8701], ["O", 0.195, 0.4937, 0.7899], ["Hf", 0.2448, 0.8645, 0.6503], ["O", 0.716, 0.1453, 0.7915], ["O", 0.5389, 0.4095, 0.4625], ["O", 0.613, 0.6073, 0.5996], ["O", 0.1132, 0.0371, 0.4104], ["O", 0.7585, 0.4172, 0.7594], ["Hf", 0.1701, 0.4105, 0.6274], ["O", 0.389, 0.4427, 0.0245], ["O", 0.9211, 0.0848, 0.2023], ["O", 0.4098, 0.7758, 0.6815], ["O", 0.0044, 0.7976, 0.9537], ["O", 0.0814, 0.8289, 0.5783], ["O", 0.7962, 0.2808, 0.5922], ["O", 0.5858, 0.2087, 0.5482], ["O", 0.9683, 0.2495, 0.3902], ["Hf", 0.5664, 0.4238, 0.1231], ["Hf", 0.3644, 0.48, 0.3282], ["Hf", 0.891, 0.4509, 0.6427], ["O", 0.2186, 0.6539, 0.0184], ["O", 0.2455, 0.2479, 0.6551], ["O", 0.5349, 0.5408, 0.2665], ["O", 0.9857, 0.4935, 0.2593], ["Hf", 0.0584, 0.3239, 0.2541], ["O", 0.4146, 0.6238, 0.4525], ["Hf", 0.3981, 0.6587, 0.993], ["O", 0.4428, 0.5833, 0.8288], ["O", 0.9779, 0.705, 0.1701], ["O", 0.6927, 0.3612, 0.2631], ["O", 0.8596, 0.0066, 0.5361], ["O", 0.3045, 0.6344, 0.2475], ["Hf", 0.0882, 0.6207, 0.8708], ["Hf", 0.4458, 0.6105, 0.6321], ["O", 0.5634, 0.374, 0.8638], ["Nd", 0.567, 0.0148, 0.4572], ["Hf", 0.2975, 0.2807, 0.1084], ["Hf", 0.4066, 0.9572, 0.0447], ["O", 0.9185, 0.9216, 0.7682], ["O", 0.4384, 0.958, 0.3113], ["Hf", 0.1345, 0.6051, 0.1768], ["Hf", 0.828, 0.8258, 0.9027], ["O", 0.0964, 0.6718, 0.3599], ["Hf", 0.3888, 0.3964, 0.8401], ["O", 0.0169, 0.3315, 0.6841], ["O", 0.4245, 0.7944, 0.134], ["Hf", 0.3156, 0.1183, 0.7858], ["Nd", 0.6732, 0.5657, 0.8617], ["O", 0.454, 0.2438, 0.7243], ["O", 0.9547, 0.5731, 0.764], ["O", 0.3792, 0.1374, 0.4463], ["Hf", 0.2779, 0.0597, 0.3146], ["Hf", 0.4053, 0.2828, 0.5461], ["O", 0.4539, 0.814, 0.9139], ["O", 0.6764, 0.925, 0.8776], ["Hf", 0.6313, 0.5962, 0.4121], ["O", 0.7877, 0.482, 0.4729], ["O", 0.8389, 0.7211, 0.4999], ["Hf", 0.6985, 0.3132, 0.4397], ["Hf", 0.6432, 0.2805, 0.7203], ["O", 0.2693, 0.9875, 0.9181], ["Hf", 0.111, 0.8452, 0.4074], ["Hf", 0.0992, 0.9383, 0.8759], ["Hf", 0.9689, 0.8815, 0.1477], ["O", 0.0217, 0.5349, 0.022], ["O", 0.3103, 0.2489, 0.9196], ["O", 0.5585, 0.6041, 0.0488], ["O", 0.6434, 0.9007, 0.6234], ["Hf", 0.3857, 0.7812, 0.3255], ["O", 0.7744, 0.6182, 0.2768], ["O", 0.7903, 0.6745, 0.0048], ["Hf", 0.935, 0.0732, 0.3835], ["O", 0.1698, 0.0161, 0.7154], ["O", 0.4275, 0.3402, 0.2282], ["O", 0.9109, 0.3102, 0.1419], ["O", 0.7637, 0.7369, 0.7616], ["Hf", 0.9308, 0.6023, 0.4004], ["O", 0.8111, 0.8949, 0.0792], ["O", 0.2207, 0.8825, 0.2576], ["O", 0.5785, 0.9826, 0.0905], ["O", 0.6078, 0.2334, 0.0802], ["O", 0.029, 0.5052, 0.5265], ["O", 0.291, 0.844, 0.4729], ["O", 0.8111, 0.1417, 0.0107], ["Nd", 0.9294, 0.1364, 0.6942], ["O", 0.4796, 0.054, 0.8824], ["O", 0.3713, 0.4467, 0.6558], ["O", 0.208, 0.438, 0.2159], ["O", 0.5766, 0.7674, 0.3599], ["O", 0.2736, 0.3944, 0.4628], ["O", 0.075, 0.9942, 0.0554]]}, "structure_after_r2scan": {"lattice_angstrom": [[10.967, 0.068, 0.016], [0.068, 11.203, 0.084], [0.016, 0.084, 11.269]], "sites_fractional": [["O", 0.732, 0.4501, 0.0432], ["Nd", 0.6417, 0.7746, 0.1523], ["O", 0.9431, 0.889, 0.3328], ["O", 0.1195, 0.2719, 0.0771], ["Hf", 0.8623, 0.5456, 0.115], ["Hf", 0.8253, 0.8442, 0.6256], ["Hf", 0.5296, 0.9037, 0.765], ["Hf", 0.7596, 0.2085, 0.1814], ["Hf", 0.6443, 0.0977, 0.9575], ["Hf", 0.9925, 0.1544, 0.0367], ["O", 0.3393, 0.099, 0.1369], ["O", 0.1794, 0.7773, 0.795], ["O", 0.7287, 0.1356, 0.3535], ["O", 0.4008, 0.0003, 0.6718], ["O", 0.2043, 0.2177, 0.2751], ["O", 0.0278, 0.1186, 0.8705], ["O", 0.1995, 0.4927, 0.7933], ["Hf", 0.2458, 0.8677, 0.6507], ["O", 0.7275, 0.1551, 0.7949], ["O", 0.542, 0.4059, 0.46], ["O", 0.6147, 0.6047, 0.5969], ["O", 0.1119, 0.0361, 0.4139], ["O", 0.7543, 0.4268, 0.752], ["Hf", 0.1716, 0.4131, 0.629], ["O", 0.3913, 0.4371, 0.0242], ["O", 0.9246, 0.0805, 0.204], ["O", 0.4156, 0.7785, 0.6804], ["O", 0.0037, 0.7906, 0.9465], ["O", 0.0767, 0.8308, 0.5824], ["O", 0.8004, 0.2837, 0.594], ["O", 0.5903, 0.2068, 0.5498], ["O", 0.953, 0.2501, 0.3837], ["Hf", 0.5658, 0.4231, 0.1243], ["Hf", 0.363, 0.4781, 0.3283], ["Hf", 0.8908, 0.4537, 0.64], ["O", 0.2193, 0.6536, 0.018], ["O", 0.2459, 0.2488, 0.6554], ["O", 0.5343, 0.5374, 0.2655], ["O", 0.9837, 0.4933, 0.2572], ["Hf", 0.0547, 0.3231, 0.2507], ["O", 0.4171, 0.6216, 0.4518], ["Hf", 0.3993, 0.6637, 0.9875], ["O", 0.448, 0.5846, 0.8278], ["O", 0.9783, 0.7069, 0.1698], ["O", 0.6958, 0.356, 0.2626], ["O", 0.8647, 0.0084, 0.542], ["O", 0.3045, 0.635, 0.2479], ["Hf", 0.0875, 0.6212, 0.8709], ["Hf", 0.4464, 0.6126, 0.632], ["O", 0.5664, 0.3726, 0.8629], ["Nd", 0.5665, 0.0199, 0.4607], ["Hf", 0.3002, 0.2792, 0.1085], ["Hf", 0.4065, 0.9593, 0.0422], ["O", 0.9187, 0.9227, 0.7705], ["O", 0.4392, 0.9568, 0.3161], ["Hf", 0.1357, 0.6048, 0.1755], ["Hf", 0.8243, 0.826, 0.9049], ["O", 0.0962, 0.6724, 0.3598], ["Hf", 0.388, 0.3959, 0.841], ["O", 0.017, 0.3327, 0.6852], ["O", 0.421, 0.7977, 0.1321], ["Hf", 0.3141, 0.1201, 0.7859], ["Nd", 0.6714, 0.565, 0.8654], ["O", 0.4563, 0.2443, 0.7248], ["O", 0.9567, 0.5756, 0.7604], ["O", 0.38, 0.1376, 0.4484], ["Hf", 0.2781, 0.06, 0.3177], ["Hf", 0.4076, 0.2819, 0.5468], ["O", 0.4618, 0.8157, 0.913], ["O", 0.6799, 0.9362, 0.8749], ["Hf", 0.6278, 0.5932, 0.4104], ["O", 0.789, 0.4809, 0.4677], ["O", 0.845, 0.7193, 0.5042], ["Hf", 0.7051, 0.3094, 0.4385], ["Hf", 0.6465, 0.2851, 0.7187], ["O", 0.2678, 0.9873, 0.9162], ["Hf", 0.1074, 0.8425, 0.4117], ["Hf", 0.0957, 0.9357, 0.8734], ["Hf", 0.9661, 0.883, 0.1543], ["O", 0.0202, 0.5359, 0.0215], ["O", 0.3109, 0.2479, 0.9198], ["O", 0.5559, 0.6044, 0.0506], ["O", 0.6479, 0.9066, 0.6197], ["Hf", 0.3847, 0.7815, 0.3258], ["O", 0.772, 0.6209, 0.2735], ["O", 0.7836, 0.675, 0.005], ["Hf", 0.9322, 0.0715, 0.3855], ["O", 0.1655, 0.018, 0.7143], ["O", 0.4273, 0.3383, 0.2307], ["O", 0.9081, 0.3044, 0.1394], ["O", 0.7538, 0.7418, 0.7656], ["Hf", 0.9294, 0.6023, 0.3974], ["O", 0.808, 0.8885, 0.0823], ["O", 0.2168, 0.8848, 0.2626], ["O", 0.5801, 0.984, 0.0866], ["O", 0.6051, 0.2344, 0.0816], ["O", 0.032, 0.5063, 0.5256], ["O", 0.2898, 0.8388, 0.4754], ["O", 0.8103, 0.1348, 0.0162], ["Nd", 0.9312, 0.1373, 0.6949], ["O", 0.4787, 0.0561, 0.8795], ["O", 0.3746, 0.4475, 0.6552], ["O", 0.2077, 0.4372, 0.2152], ["O", 0.577, 0.7646, 0.3531], ["O", 0.2741, 0.3946, 0.4649], ["O", 0.0702, 0.9876, 0.0505]]}, "run_times": ["r²SCAN and HSE06 on the channel's crystal in our DFT code (8 atoms): 8 s on 16 vCPUs (Intel Xeon).", "melt, quench and vibrations of the glass with PET-MAD, 6 runs (106 atoms): 1,720 to 1,969 s each on 4 vCPUs (AMD EPYC).", "r²SCAN relaxation of the glass in our DFT code, 6 runs (106 atoms): 198 to 349 s each on 16 vCPUs (AMD EPYC, Intel Xeon).", "levels of the glass in our DFT code, once with HSE06 and twice with dielectric-dependent PBE0, 6 runs (106 atoms): 651 to 879 s each on 16 vCPUs (AMD EPYC, Intel Xeon).", "melt and quench of the insulator on the channel with PET-MAD, 10 runs (286 atoms): 740 to 1,681 s each on 16 vCPUs (AMD EPYC, Intel Xeon).", "r²SCAN relaxation of the stack in our DFT code, 10 runs (382 atoms): 349 to 724 s each on 16 vCPUs (AMD EPYC, Intel Xeon)."]}